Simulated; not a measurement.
{"material": "amorphous Fe₅₁B₂₆Co₁₂P₁₁", "nominal_atomic_percent": {"B": 26.0, "Co": 12.0, "Fe": 51.0, "P": 11.0}, "how_its_cells_were_made": "The learned potential PET-OMat-S 1.0 cooled 4 melts of about 100 atoms (starting temperature 2300 to 2500 K) at 63 to 69 K/ps, with its pressure corrected to DFT's, to 45% of their starting temperature, and then to 300 K in a few ps. VASP, in r²SCAN at one k-point, with collinear spin from a ferromagnetic start, then relaxed each glass's atoms and volume at 0 K. So fast a quench leaves more disorder than a real glass has, and the composition may really crystallise or unmix.", "cell": "Number 1 of 4. One cell's values scatter about the glass's.", "atoms_in_the_cell": {"B": 25, "Co": 12, "Fe": 50, "P": 11}, "structure": {"method": "A learned potential's quench, relaxed in r²SCAN by VASP.", "cubic_cell_side_angstrom": 9.934, "positions_angstrom": {"B": [[2.22, 2.54, 3.98], [9.54, 3.09, 2.17], [1.43, 8.44, 3.3], [3.28, 1.8, 8.29], [6.3, 6.29, 8.99], [6.08, 1.68, 0.7], [8.43, 9.74, 7.81], [8.73, 4.59, 1.79], [3.93, 8.77, 7.64], [7.55, 7.33, 2.9], [4.42, 6.7, 5.21], [2.77, 9.79, 5.75], [6.95, 8.91, 7.78], [2.8, 5.91, 8.12], [7.27, 0.83, 1.78], [3.44, 3.53, 4.95], [3.15, 1.63, 2.73], [0.5, 2.75, 3.62], [0.42, 2.93, 6.43], [8.79, 1.42, 8.55], [6.75, 7.25, 7.36], [5.57, 0.02, 8.13], [1.41, 5.91, 6.16], [7.26, 1.49, 3.54], [5.72, 3.79, 2.96]], "Co": [[3.19, 4.99, 6.28], [9.83, 0.98, 6.87], [4.25, 0.69, 6.89], [9.89, 9.56, 9.1], [8.81, 3.23, 7.56], [7.61, 5.15, 0.2], [8.88, 2.65, 5.05], [0.97, 8.86, 5.61], [6.95, 5.38, 2.63], [2.81, 7.68, 8.98], [1.63, 5.64, 9.83], [4.35, 5.86, 9.67]], "Fe": [[1.32, 4.13, 4.96], [5.61, 9.47, 1.32], [4.91, 6.16, 7.23], [2.2, 7.09, 1.85], [9.09, 1.12, 2.93], [3.18, 8.3, 4.27], [5.33, 1.64, 2.57], [7.06, 1.47, 7.14], [3.92, 9.91, 9.42], [2.0, 9.81, 7.74], [7.2, 0.21, 9.49], [4.77, 3.14, 6.68], [5.32, 4.89, 4.71], [1.2, 4.45, 7.69], [3.57, 2.07, 0.64], [5.44, 8.08, 8.91], [9.17, 1.42, 0.66], [8.22, 8.87, 1.34], [2.4, 2.32, 6.42], [6.1, 2.63, 4.65], [1.53, 0.53, 3.8], [9.01, 4.83, 3.82], [0.61, 7.14, 7.77], [3.86, 1.3, 4.61], [7.0, 9.28, 3.55], [6.5, 7.13, 1.03], [0.6, 9.3, 1.67], [9.26, 8.37, 3.64], [9.79, 3.83, 0.16], [1.1, 4.69, 2.32], [2.99, 9.59, 1.99], [5.35, 3.79, 0.93], [5.33, 8.37, 6.13], [7.25, 5.28, 7.54], [1.39, 2.06, 1.75], [3.7, 3.54, 2.92], [1.08, 2.21, 8.63], [9.28, 6.6, 1.73], [3.15, 5.71, 3.88], [9.37, 5.16, 6.12], [6.97, 6.67, 5.13], [3.33, 3.83, 8.66], [0.99, 6.62, 4.15], [8.2, 7.54, 9.01], [5.3, 2.01, 8.79], [7.45, 2.98, 2.01], [7.44, 2.86, 9.41], [7.97, 8.95, 6.0], [2.78, 7.48, 6.44], [5.35, 7.2, 3.32]], "P": [[1.79, 0.52, 0.12], [4.8, 9.47, 3.43], [5.68, 4.28, 8.67], [7.36, 4.09, 5.73], [9.2, 5.34, 8.51], [3.04, 4.41, 1.0], [0.56, 7.66, 0.08], [9.33, 0.39, 4.91], [4.16, 7.78, 0.86], [9.34, 7.26, 5.71], [6.05, 0.53, 5.35]]}}, "density": {"method": "The volume that VASP's r²SCAN gave after the learned potential's quench.", "known_error": "Against 31 measured amorphous metals it was 3% high on average, and its root-mean-square error in a change was 9%.", "g_per_cm3": 6.96}}